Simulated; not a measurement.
{"formula": "SrLa2", "space_group": "P-3m1", "property": "Bader charges", "method": {"name": "r²SCAN, with Bader's analysis of the density", "program": "our DFT code", "known_error": "In our tests on over 100 crystals, our DFT code's and VASP's mean charges of an element differed by 0.01 e in the median, and by about 0.3 e at most, in perchlorates, where our DFT code's match a calculation with all the electrons."}, "notes": ["A Bader charge is not an oxidation state: in a salt it's usually smaller, and in an alloy it also counts how the atoms share the space.", "Our own script averages the atoms' charges, and gives any maximum of the density on a bond between two like atoms of a non-metal or metalloid to those atoms.", "The remaining notes are on the crystal's structure and ground state.", "r²SCAN can give a metal moments that are too large, or that the real one lacks, and can choose the wrong order."], "caution": "Some of these results are doubtful; see the notes after them.", "values": {"mean_charges_e": null}, "structure": {"cell": {"a": 3.934, "c": 9.934}, "sites": [["Sr", "1a", 0, 0, 0], ["La", "2d", "1/3", "2/3", 0.3524]], "relaxed_in": "r²SCAN", "starting_structure": "a calculated one from the Alexandria database"}, "ground_state": {"method": "r²SCAN", "program": "our DFT code", "energy_above_hull_meV_per_atom": 68, "magnetic_order": "antiferromagnetic"}, "notes_on_the_results": {"notes": ["A run for this analysis departs from the ground state's: the energy differs by over 25 meV per atom and a moment differs by 0.20 μB. So one of the two isn't converged, or they are in different states. For that reason its figures, which follow, don't count as the crystal's values.", "Bader charges, in e, as each element's mean: Sr +0.69 and La −0.34.", "The atoms' regions have mean volumes, in Å³, of: Sr 33.7 and La 49.7."]}, "run_times": {"this_property": ["Our DFT code, r²SCAN single point with Bader charges, 2 runs (6 atoms, 441 k-points, spin-polarised): 2.1 to 2.5 min each on 4 vCPUs (Intel Xeon)."]}}